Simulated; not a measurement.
{"step": "CCHCHCHCCHCHC* → CCHCHCHC* + CHCHC*", "covered_by": "N*, 4 in the cell, or 4.0 a nm²", "face": "Rh(111)", "about": "Part of a network of reactions for the thermal atomic layer deposition of Rh on itself. The slab was cut from the crystal at rev-vdW-DF2's lattice (a = 3.811 Å), and is 6.6 Å thick, with its lowest 50% of atoms held. In rev-vdW-DF2's tests of this slab with Cl, CO and an adatom, a finer k-mesh than the energies' moved an energy of adsorption by up to 0.01 eV (0.6%), a wider cell (where the site was the same) by 0.04 eV (2.1%), and more held layers by 0.06 eV (3.0%), where the percentages are of those energies' mean size. The clean slab has no moment in rev-vdW-DF2, but r²SCAN+rVV10 has a magnetic state that is 3 meV an atom lower, which isn't used.", "method": "Plane-wave PAW DFT in our DFT code. rev-vdW-DF2 made the structures and vibrations, from starts that learned potentials proposed, and r²SCAN+rVV10, optB88-vdW and RPBE are single points on those structures. optB88-vdW is close kin to rev-vdW-DF2, so their agreement shows little. RPBE has no dispersion, so it binds large fragments too weakly, to the slab and to each other. A star marks what is adsorbed. Energies are electronic, with no zero-point energy unless they say so. PET-MAD ran with D3 dispersion. The slab is Rh64, with its lowest 32 atoms held, in a cell of 1.01 nm² by 25 Å, with a dipole correction. Its k-mesh is 2×2 shifted for structures and 3×3 shifted for energies, which are extrapolated from a Gaussian smearing of 0.2 eV. Each energy had a search for lower electronic states. rev-vdW-DF2's also tested for a magnet, and the other methods have spin only where it found one. In a bond or a structure the slab's atoms are marked (s) and the layer's (l), and z is from the slab's highest atom under the layer alone. Atoms count as bonded within 1.22 times the sum of their covalent radii plus 0.1 Å, and hollows of different stacking aren't told apart. Wavenumbers are with the slab held still, so by the reduced mass the stretch of a bond to one of its atoms is too low, by up to about half where that atom is much the lighter. The layer is held still too, so the stretch of a heavy atom's bond to one of its light atoms can be several times too low. The layer's copies are spectators, and whatever the equation names is added to them. Every structure has that same count, which stay whole on the slab but are arranged anew, and its energy is taken against the layer alone, as its own search arranged it, which needn't be the lowest way. What is added can squeeze the spectators into the rest of a small cell, which can cost more than on a wide face at this coverage. Only a metal atom that is added, bare or in a complex, may bond to spectators, and not if one of its ligands is their like. Any other bond to one counts as another species, and so as another step. Whether such a layer would form, or last at a process's temperature, isn't tested here. Each reactant and product is at its lowest found, in a cell of its own with the whole layer.", "the_layer_alone_in_rev-vdW-DF2": {"copies_by_their_bonds": {"N to 3 Rh": 4}}, "search": "The learned potential PET-MAD began 18 scans and 40 guesses with the bonds half made, tried tops in 80 further arrangements of the spectators, and refined the lowest. DFT tried 3 of its lowest paths, and a lower one may exist. Moves between sites, of the spectators too, are taken to be faster than the step.", "known_errors": ["Against 15 barriers of small molecules on Ru, Rh, Ir and NiAl, derived from measurements (three are those of functionals that match molecular beams, one of them RPBE), the mean absolute error was 0.41 eV (46% of the mean size) in rev-vdW-DF2, 0.50 (55%) in r²SCAN+rVV10, 0.35 (39%) in optB88-vdW and 0.16 (18%) in RPBE. On average rev-vdW-DF2 put the 7 from the gas 0.56 eV (77%) too low, the 5 splittings on the surface 0.29 eV (31%) too low and the 3 recombinations 0.28 eV (22%) too high. In rev-vdW-DF2, 29 differences between them of over 0.2 eV (0.87 on average) were 58% off, and 86% had the right sign. So rev-vdW-DF2 missed our pass mark (0.2 eV and 25%, with differences under 50% off and 85% right in sign). RPBE met it. Trends between faces are barely tested. No measured case had a halogen, a precursor or a large ligand, or was on Mo or a silicide.", "That check is of clean faces. Among spectators only two values were checked, water's binding among O on Ru and CO's barrier to burning among O on Rh (with 0.44 of a layer, against the measured 0.5), and the mean absolute error was 0.18 eV (20% of the mean size) in rev-vdW-DF2, 0.33 (37%) in r²SCAN+rVV10, 0.18 (21%) in optB88-vdW and 0.27 (30%) in RPBE. These are too few for a pass.", "A lower arrangement may exist. A fragment that is no step's reactant has seldom had such a start.", "Of 161 random states and tops on covered faces, a search twice as long from another seed found one lower by over 0.1 eV for 29 (18%), by 1.12 eV at most, and only a higher one for 25. It found one for 1 of the 2 that had none.", "In 14 random cases with no spin in the narrower cells, VASP's r²SCAN+rVV10 gave the saddles' heights over their two ends within 0.008 eV of this program's on average (1.0% of their mean size), and 0.04 eV at worst."], "outcome": "The top is a saddle that was converged on DFT's forces, with a negative curvature along its mode. DFT relaxations from its two sides gave the structures before and after it. Those could stop at 0.05 eV/Å, so either may be a shelf and no true minimum.", "top_above_the_reactants_eV": {"covered": {"rev-vdW-DF2": 1.28, "r²SCAN+rVV10": 1.39, "optB88-vdW": 1.23, "RPBE": 1.14, "range": "0.25 eV, 20% of their mean size (0.16 eV without RPBE)"}, "clean": {"rev-vdW-DF2": 1.32, "r²SCAN+rVV10": 1.37, "optB88-vdW": 1.28, "RPBE": 1.23}}, "top_above_the_products_eV": {"covered": {"rev-vdW-DF2": 1.05, "r²SCAN+rVV10": 1.13, "optB88-vdW": 1.11, "RPBE": 1.35, "range": "0.30 eV, 26% of their mean size (0.08 eV without RPBE)"}, "clean": {"rev-vdW-DF2": 1.1, "r²SCAN+rVV10": 1.21, "optB88-vdW": 1.08, "RPBE": 1.16}}, "reaction_energy_eV": {"covered": {"rev-vdW-DF2": 0.23, "r²SCAN+rVV10": 0.26, "optB88-vdW": 0.13, "RPBE": -0.21, "range": "0.47 eV, 227% of their mean size (0.13 eV without RPBE)", "signs": "differ, but only by RPBE's"}, "clean": {"rev-vdW-DF2": 0.22, "r²SCAN+rVV10": 0.16, "optB88-vdW": 0.2, "RPBE": 0.06}}, "rise_of_the_top_from_the_clean_face_eV": {"rev-vdW-DF2": 0.96, "r²SCAN+rVV10": 1.11, "optB88-vdW": 0.92, "RPBE": 0.93, "range": "0.19 eV, 19% of their mean size (0.19 eV without RPBE)", "signs": "agree"}, "rates": {"about": "By transition-state theory, at kT/h over the highest in free energy of the top and the two sides, with no tunnelling, diffusion or count of equivalent paths. Where two fragments meet, a constant is per site, and is to be multiplied by both coverages. The adsorbate's atoms vibrate harmonically on a rigid slab, with imaginary modes and those under 50 cm⁻¹ raised to that, which understates the entropy of what is loosely bound. They leave out the layer's own vibrations and the entropy of its arrangements.", "°C": [200, 300, 400], "forward": {"rev-vdW-DF2_zero_point_change_to_the_top_eV": -0.09, "rev-vdW-DF2_prefactor_over_the_top_at_300_°C_per_s": "3.4e+13", "log10_rate_constant_per_s": {"rev-vdW-DF2": [0.8, 3.1, 4.7], "r²SCAN+rVV10": [-0.4, 2.1, 3.9], "optB88-vdW": [1.3, 3.5, 5.1], "RPBE": [2.2, 4.3, 5.7], "range": [2.6, 2.2, 1.8], "range_without_RPBE": [1.7, 1.4, 1.2]}}, "backward": {"rev-vdW-DF2_zero_point_change_to_the_top_eV": 0.0, "rev-vdW-DF2_prefactor_over_the_top_at_300_°C_per_s": "4.8e+12", "log10_rate_constant_per_s": {"rev-vdW-DF2": [1.5, 3.4, 4.8], "r²SCAN+rVV10": [0.6, 2.7, 4.2], "optB88-vdW": [0.9, 2.9, 4.4], "RPBE": [-1.8, 0.8, 2.5], "range": [3.3, 2.6, 2.3], "range_without_RPBE": [0.9, 0.7, 0.6]}}}, "in_rev-vdW-DF2": {"apart": {"CCHCHCHCCHCHC*": "C to 3 Rh (×2); C to 1 Rh (×5); C to 2 Rh", "CHCHC*": "C to 3 Rh; C to 1 Rh; C to 2 Rh", "CCHCHCHC*": "C to 3 Rh (×2)"}, "along_the_path": {"before": {"eV_against_the_top_on_the_structures_mesh": -1.26, "parting_C4–C6_Å": 1.43, "bonded": "C to 3 Rh (×2); C to 1 Rh (×5); C to 2 Rh"}, "top": {"eV_against_the_top_on_the_structures_mesh": 0.0, "parting_C4–C6_Å": 2.03, "bonded": "C to 3 Rh (×3); C to 1 Rh (×3)"}, "after": {"eV_against_the_top_on_the_structures_mesh": -0.45, "parting_C4–C6_Å": 2.69, "bonded": "C to 3 Rh (×3); C to 1 Rh; C to 2 Rh"}}, "at_the_top": {"bonds_to_the_slab_Å": {"C1–Rh(s)": [1.95, 1.97, 1.99], "C2–Rh(s)": [2.27], "C4–Rh(s)": [2.06], "C6–Rh(s)": [1.99, 2.02, 2.08], "C7–Rh(s)": [2.47], "C13–Rh(s)": [1.96, 1.98, 2.0]}, "own_bonds_Å": {"C1–C2": 1.44, "C2–C4": 1.41, "C6–C7": 1.42, "C7–C9": 1.42, "C9–C11": 1.4, "C11–C13": 1.41}, "bader_charge_e": -0.76, "bader_charges_e": {"C1": -0.31, "C2": -0.03, "C4": -0.14, "C6": -0.29, "C7": -0.03, "C9": 0.01, "C11": -0.01, "C13": -0.31}, "work_function_eV": {"the_layer_alone": 5.8, "with_it": 4.65}, "wavenumbers_cm-1": "403i 70 176 198 241 259 332 389 405 433 451 486 521 540 564 612 684 699 718 812 836 854 906 992 1020 1116 1125 1176 1192 1205 1296 1323 1417 1435 3033 3051 3051 3059 3087", "to_the_nearest_spectators_Å": ["C13–N(l) 3.22", "C1–N(l) 3.31", "C4–N(l) 3.56"], "structure_Å": "C1 0.00 0.00 1.24; C2 -1.15 -0.17 2.10; H3 -1.17 -0.92 2.89; C4 -2.22 0.73 1.91; H5 -3.02 0.80 2.65; C6 -1.23 2.40 1.30; C7 -1.10 3.32 2.37; H8 -2.01 3.64 2.88; C9 0.14 3.69 2.93; H10 0.12 4.36 3.80; C11 1.39 3.29 2.45; H12 2.30 3.60 2.98; C13 1.54 2.54 1.26; Rh(s) 1.47 -0.79 0.23; Rh(s) 0.19 1.63 0.11; Rh(s) -1.22 -0.80 -0.09; Rh(s) -2.58 1.60 0.07; Rh(s) -1.21 4.01 0.00; Rh(s) 1.55 4.00 -0.07; Rh(s) 2.90 1.66 0.15; N(l) 4.33 0.91 1.24; N(l) 2.86 -1.67 1.25; N(l) -3.88 -2.31 1.07"}}, "run_times": ["a search for a fragment's layers with the learned potential PET-MAD (84 atoms): 974 s on 16 vCPUs (AMD EPYC).", "anneals by molecular dynamics, and relaxations with a learned potential, and not DFT (68 atoms): 95 s on one shared H100.", "relaxations with a learned potential, and not DFT (68 atoms): 1 s on one shared H100.", "rev-vdW-DF2 relaxation of a slab in our DFT code, 5 runs (68 atoms): 28 to 122 s each on 16 vCPUs (AMD EPYC, Intel Xeon).", "rev-vdW-DF2 single point on a slab in our DFT code, with a search for lower electronic states, 4 runs (68 to 81 atoms): 26 to 340 s each on 16 vCPUs (AMD EPYC).", "a search for a fragment's poses with the learned potential PET-MAD (77 atoms): 469 s on 16 vCPUs (AMD EPYC).", "a search for a step's saddles with the learned potential PET-MAD, 2 runs (77 to 81 atoms): 929 to 1,161 s each on 16 vCPUs (AMD EPYC).", "a search for a fragment's poses among spectators with the learned potential PET-MAD (81 atoms): 437 s on 16 vCPUs (Intel Xeon).", "rev-vdW-DF2 search for a saddle and its ends in our DFT code, with the learned potential PET-MAD choosing the steps (81 atoms): 887 s on 16 vCPUs (AMD EPYC).", "r²SCAN+rVV10 single point on a slab in our DFT code, with a search for lower electronic states, 2 runs (68 to 81 atoms): 151 to 188 s each on 16 vCPUs (AMD EPYC).", "optB88-vdW single point on a slab in our DFT code, with a search for lower electronic states, 2 runs (68 to 81 atoms): 58 to 60 s each on 16 vCPUs (AMD EPYC, Intel Xeon).", "RPBE single point on a slab in our DFT code, with a search for lower electronic states, 2 runs (68 to 81 atoms): 52 to 93 s each on 16 vCPUs (AMD EPYC, Intel Xeon).", "rev-vdW-DF2 force constants of an adsorbate by finite differences in our DFT code, 3 runs (81 atoms): 561 to 1,508 s each on 16 vCPUs (Intel Xeon)."]}